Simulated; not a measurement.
{"formula": "CsKSiSe2S", "space_group": "C2/m", "property": "refractive index and optical absorption", "method": {"name": "r²SCAN+rVV10 by independent particles, moved to HSE06's gap, without excitons, local fields, phonons or spin–orbit coupling", "program": "dft", "known_error": "In our tests on 54 crystals with direct gaps over 1.2 eV, it missed the refractive index measured below the gap by 3% on average, while Abbe numbers were about a quarter too high, and absorption near the edge was often only half the measured."}, "notes": ["The onsets share the error of HSE06's gap. In our tests on 150 semiconductors to which it gave 1 to 4 eV, HSE06 missed the measured gap by 0.3 eV on average, and was up to about 1 eV too narrow in ionic ones.", "Coordinates of k are in the reciprocal axes of the conventional cell.", "The remaining notes are on the crystal's structure and ground state.", "The gap in r²SCAN+rVV10 is typically 20 to 30% too narrow, by our tests."], "structure": {"cell": {"a": 13.846, "b": 7.025, "c": 10.1, "beta": 128.46}, "sites": [["Cs", "4i", 0.209, 0, 0.8227], ["K", "4i", 0.4182, 0, 0.642], ["Si", "4i", 0.1167, 0, 0.1797], ["Se", "4i", 0.1152, 0, 0.3975], ["Se", "4i", 0.3029, 0, 0.2469], ["S", "4g", 0, 0.2305, 0]], "relaxed_in": "r²SCAN+rVV10", "starting_structure": "a calculated one from the Open Quantum Materials Database"}, "values": {"refractive_index_at_long_wavelengths": 1.98, "electronic_permittivity": 3.91, "refractive_index_at_589_nm": 2.04, "refractive_index_at_589_nm_by_polarisation": {"along b": 1.94, "at 62° from c": 2.08, "at 24° from a": 2.11}, "birefringence_at_long_wavelengths": 0.14, "birefringence_at_589_nm": 0.172, "abbe_number": 20, "onset_of_direct_absorption_at_1_per_μm_eV": 3.82, "onset_above_band_gap_eV": 0.39, "onset_of_direct_absorption_at_10_per_μm_eV": 4.33, "direct_absorption_at_589_nm_per_μm": 0, "efficiency_of_an_ideal_solar_cell_0.5_μm_thick_by_direct_absorption_percent": 0.3}, "ground_state": {"method": "r²SCAN+rVV10", "program": "dft", "energy_above_hull_meV_per_atom": 5, "magnetic_order": "none"}, "notes_on_the_results": {"notes": ["Every transition is moved up by 0.63 eV, which makes the least direct gap 3.48 eV, as in HSE06. The band gap in HSE06 is 3.44 eV, and without phonons nothing is absorbed between the two.", "The transition across r²SCAN+rVV10's least direct gap, at the zone-boundary point k = (1, 0, −0.5), is forbidden or nearly so: its Kane energy 2|p|²/m is under 0.01 eV. The first transition at that point whose mean Kane energy is 1 eV or more lies 0.81 eV higher.", "Direct absorption that is under 1 per μm, but can still matter in a thick piece, begins at the least direct gap of 3.48 eV.", "Some polarisation reaches 1 per μm at 3.75 eV, and at 4.08 eV all of them do, a spread of 0.33 eV. The first polarisation lies at 50° from c and the last along b, 90° apart. In between, the strongest absorption falls back to 1.9 per μm, at 3.89 eV.", "Up to 10 eV, the mean ε₂, smoothed by 0.1 eV, has peaks of 2.7 at 4.8 eV and 7.5 at 8.0 eV."]}, "run_times": {"this_property": ["HSE06 single point with band energies (12 atoms, 36 k-points, bands at 3 k-points): 41 s on 16 vCPUs (Intel Xeon).", "r²SCAN+rVV10 single point with independent-particle optics (12 atoms, 45 k-points, 127 bands, k·p interpolation between the k-points): 70 s on 4 vCPUs (Intel Xeon).", "r²SCAN+rVV10 single point with independent-particle optics (12 atoms, 45 k-points, 1 k-point for the optics, 28 empty bands): 37 s on 4 vCPUs (Intel Xeon).", "Together these used 18 vCPU-minutes."]}}